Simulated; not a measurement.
{"material": "amorphous Y₀.₉Ti₀.₁O₁.₅₅ on GaN", "family": "amorphous insulators on GaN and silicon carbide", "design": {"channel": "GaN", "host": "Y", "guest": "Ti", "share": 0.1, "nitrogen": 0}, "what": "one periodic stack of amorphous Y₀.₉Ti₀.₁O₁.₅₅ and GaN(0001), with two interfaces", "formula": "Ga120Ti4Y36H18N120O71", "method": "Quenched from the melt with the learned potential PET-MAD, and partly relaxed in r²SCAN with the channel's inner planes held. The barriers use this stack's line-up, HSE06 edges for the channel, and dielectric-dependent PBE0 edges for the vibrating glass. The channel is two mirrored halves, whose backs are capped with hydrogen and face each other across a gap.", "check_against_measurements": {"summary": "Barriers for holes were compared with 18 photoemission values from three groups, mostly of simple oxides on GaN. A change of insulator within one group's values was 0.63 eV off, against 1.03 eV for predicting no change, but among the metal oxides alone it was hardly better than predicting no change. Barriers for electrons failed the same check (1.6 eV off, no better than no change), and oxynitrides, the interface's own dipole and the other properties are unchecked.", "properties": {"barrier for holes": {"bar": "missed, with an error in a change of 0.63 eV, where 0.5 was allowed and predicting no change gives 1.03", "least_change_taken_as_resolved": "0.65 eV"}}, "failed": {"barrier for electrons": "an error in a change of 1.63 eV, against a bar of 0.50 and 1.60 for predicting no change"}}, "known_limit": "Against 12 measured cases on GaN and SiC, ten of this method's conduction edges were within about 0.8 eV, as often high as low. MgO's was about 3 eV too low, and that of an oxide of Al and Ti 1.5 eV too high. So a change in the barrier for electrons between insulators was no better than predicting none.", "caveats": ["By our own rule, a cell is partly crystallised if its cations' strongest Bragg peak is over half a perfect crystal's. Glassy ones have 0.15 to 0.4 of it, and some lie between.", "The hybrid's gaps of these glasses can miss those of real films by about 2 eV either way. Silica's is 9.9 eV against a measured 8.9 (Afanas'ev and Stesmans, 2000), and MgO's barriers on GaN are 2.3 eV for holes and 0.1 for electrons, against a measured 1.2 and 2.8 (Supardan and colleagues, 2019)."], "quench_ps": 13.8, "partly_crystallised": false, "strongest_bragg_peak_of_the_cations": 0.321, "barriers_ev": {"electrons": 1.585, "holes": 1.003}, "r2scan_gap_at_one_k_point_ev": 2.393, "largest_force_left_ev_angstrom": 0.1, "structure_from_learned_potential": {"lattice_angstrom": [[9.567, 5.524, 0.0], [-9.567, 5.524, 0.0], [0.0, 0.0, 45.462]], "sites_fractional": [["Ga", 0.0088, 0.4998, 0.6159], ["Ga", 0.1724, 0.835, 0.6173], ["Ga", 0.0096, 0.0082, 0.6155], ["Ga", 0.1707, 0.3361, 0.6172], ["Ga", 0.3386, 0.6715, 0.6179], ["Ga", 0.3387, 0.1714, 0.6168], ["Ga", 0.5031, 0.5029, 0.6154], ["Ga", 0.6744, 0.8353, 0.6175], ["Ga", 0.5058, 0.0036, 0.6176], ["Ga", 0.6721, 0.3348, 0.6153], ["Ga", 0.844, 0.6709, 0.6185], ["Ga", 0.8418, 0.1706, 0.6181], ["N", 0.1727, 0.6698, 0.6026], ["N", 0.3386, 0.0037, 0.6036], ["N", 0.1753, 0.1737, 0.602], ["N", 0.3357, 0.5032, 0.603], ["N", 0.5071, 0.8371, 0.6035], ["N", 0.5043, 0.3355, 0.6024], ["N", 0.6753, 0.669, 0.6035], ["N", 0.8389, 0.0035, 0.6032], ["N", 0.6735, 0.1676, 0.6032], ["N", 0.8415, 0.5036, 0.6032], ["N", 0.0061, 0.8378, 0.6036], ["N", 0.0049, 0.3328, 0.6022], ["Ga", 0.1678, 0.6672, 0.56], ["Ga", 0.3341, 0.0005, 0.5603], ["Ga", 0.168, 0.1681, 0.5596], ["Ga", 0.333, 0.5004, 0.5601], ["Ga", 0.5008, 0.8337, 0.5605], ["Ga", 0.5001, 0.3332, 0.5597], ["Ga", 0.6684, 0.6674, 0.5603], ["Ga", 0.8337, 0.0007, 0.5602], ["Ga", 0.6676, 0.1662, 0.5602], ["Ga", 0.8347, 0.501, 0.5601], ["Ga", 0.0006, 0.8335, 0.5603], ["Ga", 0.0004, 0.3327, 0.5597], ["N", 0.0, 0.5, 0.546], ["N", 0.1667, 0.8333, 0.546], ["N", 0.0, 0.0, 0.546], ["N", 0.1667, 0.3333, 0.546], ["N", 0.3333, 0.6667, 0.546], ["N", 0.3333, 0.1667, 0.546], ["N", 0.5, 0.5, 0.546], ["N", 0.6667, 0.8333, 0.546], ["N", 0.5, 0.0, 0.546], ["N", 0.6667, 0.3333, 0.546], ["N", 0.8333, 0.6667, 0.546], ["N", 0.8333, 0.1667, 0.546], ["Ga", 0.0, 0.5, 0.5029], ["Ga", 0.1667, 0.8333, 0.5029], ["Ga", 0.0, 0.0, 0.5029], ["Ga", 0.1667, 0.3333, 0.5029], ["Ga", 0.3333, 0.6667, 0.5029], ["Ga", 0.3333, 0.1667, 0.5029], ["Ga", 0.5, 0.5, 0.5029], ["Ga", 0.6667, 0.8333, 0.5029], ["Ga", 0.5, 0.0, 0.5029], ["Ga", 0.6667, 0.3333, 0.5029], ["Ga", 0.8333, 0.6667, 0.5029], ["Ga", 0.8333, 0.1667, 0.5029], ["N", 0.1667, 0.6667, 0.4888], ["N", 0.3333, 1.0, 0.4888], ["N", 0.1667, 0.1667, 0.4888], ["N", 0.3333, 0.5, 0.4888], ["N", 0.5, 0.8333, 0.4888], ["N", 0.5, 0.3333, 0.4888], ["N", 0.6667, 0.6667, 0.4888], ["N", 0.8333, 1.0, 0.4888], ["N", 0.6667, 0.1667, 0.4888], ["N", 0.8333, 0.5, 0.4888], ["N", 0.0, 0.8333, 0.4888], ["N", 1.0, 0.3333, 0.4888], ["Ga", 0.1667, 0.6667, 0.4458], ["Ga", 0.3333, 1.0, 0.4458], ["Ga", 0.1667, 0.1667, 0.4458], ["Ga", 0.3333, 0.5, 0.4458], ["Ga", 0.5, 0.8333, 0.4458], ["Ga", 0.5, 0.3333, 0.4458], ["Ga", 0.6667, 0.6667, 0.4458], ["Ga", 0.8333, 1.0, 0.4458], ["Ga", 0.6667, 0.1667, 0.4458], ["Ga", 0.8333, 0.5, 0.4458], ["Ga", 0.0, 0.8333, 0.4458], ["Ga", 1.0, 0.3333, 0.4458], ["N", 0.0, 0.5, 0.4317], ["N", 0.1667, 0.8333, 0.4317], ["N", 0.0, 0.0, 0.4317], ["N", 0.1667, 0.3333, 0.4317], ["N", 0.3333, 0.6667, 0.4317], ["N", 0.3333, 0.1667, 0.4317], ["N", 0.5, 0.5, 0.4317], ["N", 0.6667, 0.8333, 0.4317], ["N", 0.5, 0.0, 0.4317], ["N", 0.6667, 0.3333, 0.4317], ["N", 0.8333, 0.6667, 0.4317], ["N", 0.8333, 0.1667, 0.4317], ["Ga", 0.0, 0.5, 0.3887], ["Ga", 0.1667, 0.8333, 0.3887], ["Ga", 0.0, 0.0, 0.3887], ["Ga", 0.1667, 0.3333, 0.3887], ["Ga", 0.3333, 0.6667, 0.3887], ["Ga", 0.3333, 0.1667, 0.3887], ["Ga", 0.5, 0.5, 0.3887], ["Ga", 0.6667, 0.8333, 0.3887], ["Ga", 0.5, 0.0, 0.3887], ["Ga", 0.6667, 0.3333, 0.3887], ["Ga", 0.8333, 0.6667, 0.3887], ["Ga", 0.8333, 0.1667, 0.3887], ["N", 0.1667, 0.6667, 0.3746], ["N", 0.3333, 1.0, 0.3746], ["N", 0.1667, 0.1667, 0.3746], ["N", 0.3333, 0.5, 0.3746], ["N", 0.5, 0.8333, 0.3746], ["N", 0.5, 0.3333, 0.3746], ["N", 0.6667, 0.6667, 0.3746], ["N", 0.8333, 1.0, 0.3746], ["N", 0.6667, 0.1667, 0.3746], ["N", 0.8333, 0.5, 0.3746], ["N", 0.0, 0.8333, 0.3746], ["N", 1.0, 0.3333, 0.3746], ["H", 0.3333, 1.0, 0.3521], ["H", 0.1667, 0.1667, 0.3521], ["H", 0.3333, 0.5, 0.3521], ["H", 0.5, 0.8333, 0.3521], ["H", 0.6667, 0.6667, 0.3521], ["H", 0.6667, 0.1667, 0.3521], ["H", 0.8333, 0.5, 0.3521], ["H", 0.0, 0.8333, 0.3521], ["H", 1.0, 0.3333, 0.3521], ["Ga", 0.9971, 0.4947, 0.0003], ["Ga", 0.1617, 0.8324, 0.9995], ["Ga", 0.9941, 0.9988, 0.999], ["Ga", 0.1619, 0.3296, 0.0011], ["Ga", 0.3319, 0.6585, 0.9976], ["Ga", 0.3325, 0.1648, 0.9985], ["Ga", 0.5044, 0.4988, 0.9987], ["Ga", 0.6603, 0.8341, 0.9987], ["Ga", 0.4883, 0.991, 0.9992], ["Ga", 0.6653, 0.3302, 0.0097], ["Ga", 0.833, 0.6658, 0.9993], ["Ga", 0.828, 0.1642, 0.9989], ["N", 0.1646, 0.6633, 0.0128], ["N", 0.3283, 0.9987, 0.0143], ["N", 0.1648, 0.1626, 0.0136], ["N", 0.3349, 0.4955, 0.0137], ["N", 0.493, 0.8277, 0.014], ["N", 0.4976, 0.3306, 0.0148], ["N", 0.667, 0.6679, 0.0129], ["N", 0.8287, 0.999, 0.0139], ["N", 0.6591, 0.1593, 0.0143], ["N", 0.8317, 0.5, 0.0151], ["N", 0.9955, 0.8322, 0.014], ["N", 0.994, 0.3292, 0.0147], ["Ga", 0.1677, 0.6669, 0.0562], ["Ga", 0.3328, 0.0, 0.0568], ["Ga", 0.1662, 0.1655, 0.0566], ["Ga", 0.3338, 0.5002, 0.0565], ["Ga", 0.499, 0.832, 0.0566], ["Ga", 0.4969, 0.333, 0.0581], ["Ga", 0.6669, 0.6674, 0.0563], ["Ga", 0.833, 0.9995, 0.0566], ["Ga", 0.6659, 0.1628, 0.0579], ["Ga", 0.8357, 0.5027, 0.0583], ["Ga", 0.9999, 0.8339, 0.0567], ["Ga", 0.9991, 0.3325, 0.0572], ["N", 0.0, 0.5, 0.0712], ["N", 0.1667, 0.8333, 0.0712], ["N", 0.0, 0.0, 0.0712], ["N", 0.1667, 0.3333, 0.0712], ["N", 0.3333, 0.6667, 0.0712], ["N", 0.3333, 0.1667, 0.0712], ["N", 0.5, 0.5, 0.0712], ["N", 0.6667, 0.8333, 0.0712], ["N", 0.5, 0.0, 0.0712], ["N", 0.6667, 0.3333, 0.0712], ["N", 0.8333, 0.6667, 0.0712], ["N", 0.8333, 0.1667, 0.0712], ["Ga", 0.0, 0.5, 0.1143], ["Ga", 0.1667, 0.8333, 0.1143], ["Ga", 0.0, 0.0, 0.1143], ["Ga", 0.1667, 0.3333, 0.1143], ["Ga", 0.3333, 0.6667, 0.1143], ["Ga", 0.3333, 0.1667, 0.1143], ["Ga", 0.5, 0.5, 0.1143], ["Ga", 0.6667, 0.8333, 0.1143], ["Ga", 0.5, 0.0, 0.1143], ["Ga", 0.6667, 0.3333, 0.1143], ["Ga", 0.8333, 0.6667, 0.1143], ["Ga", 0.8333, 0.1667, 0.1143], ["N", 0.1667, 0.6667, 0.1283], ["N", 0.3333, 1.0, 0.1283], ["N", 0.1667, 0.1667, 0.1283], ["N", 0.3333, 0.5, 0.1283], ["N", 0.5, 0.8333, 0.1283], ["N", 0.5, 0.3333, 0.1283], ["N", 0.6667, 0.6667, 0.1283], ["N", 0.8333, 1.0, 0.1283], ["N", 0.6667, 0.1667, 0.1283], ["N", 0.8333, 0.5, 0.1283], ["N", 0.0, 0.8333, 0.1283], ["N", 1.0, 0.3333, 0.1283], ["Ga", 0.1667, 0.6667, 0.1714], ["Ga", 0.3333, 1.0, 0.1714], ["Ga", 0.1667, 0.1667, 0.1714], ["Ga", 0.3333, 0.5, 0.1714], ["Ga", 0.5, 0.8333, 0.1714], ["Ga", 0.5, 0.3333, 0.1714], ["Ga", 0.6667, 0.6667, 0.1714], ["Ga", 0.8333, 1.0, 0.1714], ["Ga", 0.6667, 0.1667, 0.1714], ["Ga", 0.8333, 0.5, 0.1714], ["Ga", 0.0, 0.8333, 0.1714], ["Ga", 1.0, 0.3333, 0.1714], ["N", 0.0, 0.5, 0.1855], ["N", 0.1667, 0.8333, 0.1855], ["N", 0.0, 0.0, 0.1855], ["N", 0.1667, 0.3333, 0.1855], ["N", 0.3333, 0.6667, 0.1855], ["N", 0.3333, 0.1667, 0.1855], ["N", 0.5, 0.5, 0.1855], ["N", 0.6667, 0.8333, 0.1855], ["N", 0.5, 0.0, 0.1855], ["N", 0.6667, 0.3333, 0.1855], ["N", 0.8333, 0.6667, 0.1855], ["N", 0.8333, 0.1667, 0.1855], ["Ga", 0.0, 0.5, 0.2285], ["Ga", 0.1667, 0.8333, 0.2285], ["Ga", 0.0, 0.0, 0.2285], ["Ga", 0.1667, 0.3333, 0.2285], ["Ga", 0.3333, 0.6667, 0.2285], ["Ga", 0.3333, 0.1667, 0.2285], ["Ga", 0.5, 0.5, 0.2285], ["Ga", 0.6667, 0.8333, 0.2285], ["Ga", 0.5, 0.0, 0.2285], ["Ga", 0.6667, 0.3333, 0.2285], ["Ga", 0.8333, 0.6667, 0.2285], ["Ga", 0.8333, 0.1667, 0.2285], ["N", 0.1667, 0.6667, 0.2426], ["N", 0.3333, 1.0, 0.2426], ["N", 0.1667, 0.1667, 0.2426], ["N", 0.3333, 0.5, 0.2426], ["N", 0.5, 0.8333, 0.2426], ["N", 0.5, 0.3333, 0.2426], ["N", 0.6667, 0.6667, 0.2426], ["N", 0.8333, 1.0, 0.2426], ["N", 0.6667, 0.1667, 0.2426], ["N", 0.8333, 0.5, 0.2426], ["N", 0.0, 0.8333, 0.2426], ["N", 1.0, 0.3333, 0.2426], ["H", 0.3333, 1.0, 0.265], ["H", 0.1667, 0.1667, 0.265], ["H", 0.3333, 0.5, 0.265], ["H", 0.5, 0.8333, 0.265], ["H", 0.6667, 0.6667, 0.265], ["H", 0.6667, 0.1667, 0.265], ["H", 0.8333, 0.5, 0.265], ["H", 0.0, 0.8333, 0.265], ["H", 1.0, 0.3333, 0.265], ["O", 0.3835, 0.3927, 0.7766], ["O", 0.1774, 0.2132, 0.909], ["Y", 0.332, 0.4431, 0.9359], ["O", 0.5076, 0.0118, 0.6587], ["Y", 0.6367, 0.0079, 0.9303], ["O", 0.8172, 0.0045, 0.9061], ["Y", 0.8487, 0.0753, 0.7497], ["Y", 0.0769, 0.9267, 0.747], ["Y", 0.0831, 0.7817, 0.874], ["O", 0.1752, 0.8225, 0.6576], ["O", 0.6793, 0.7267, 0.889], ["Ti", 0.1879, 0.1811, 0.6802], ["O", 0.041, 0.4903, 0.6556], ["O", 0.961, 0.2803, 0.7718], ["O", 0.7725, 0.4718, 0.9094], ["Y", 0.4882, 0.0493, 0.7555], ["Y", 0.1922, 0.7116, 0.8086], ["O", 0.9543, 0.5563, 0.7951], ["O", 0.3895, 0.197, 0.8387], ["Y", 0.5935, 0.9177, 0.8107], ["O", 0.2959, 0.5089, 0.8922], ["Y", 0.9994, 0.1808, 0.8159], ["O", 0.2996, 0.076, 0.7637], ["O", 0.9371, 0.3131, 0.8965], ["O", 0.5001, 0.5102, 0.8428], ["O", 0.6108, 0.5038, 0.7224], ["Y", 0.1659, 0.0217, 0.9321], ["O", 0.0345, 0.0488, 0.6552], ["O", 0.5019, 0.5038, 0.6558], ["O", 0.2437, 0.8981, 0.8377], ["Y", 0.7563, 0.2691, 0.8689], ["O", 0.5582, 0.7355, 0.7837], ["O", 0.0572, 0.104, 0.7733], ["O", 0.9503, 0.4722, 0.9609], ["Y", 0.4732, 0.692, 0.8754], ["O", 0.8036, 0.9764, 0.8263], ["O", 0.1962, 0.3726, 0.8346], ["O", 0.724, 0.6013, 0.7874], ["O", 0.3543, 0.1796, 0.958], ["Ti", 0.8847, 0.6652, 0.8071], ["O", 0.3611, 0.6812, 0.658], ["O", 0.0406, 0.8262, 0.7923], ["O", 0.8472, 0.6608, 0.958], ["O", 0.8493, 0.8746, 0.7323], ["O", 0.4624, 0.8578, 0.8983], ["Y", 0.098, 0.4521, 0.8673], ["Y", 0.8752, 0.9225, 0.8663], ["O", 0.3218, 0.17, 0.6584], ["Y", 0.8122, 0.3275, 0.794], ["O", 0.2934, 0.3167, 0.7112], ["Y", 0.6642, 0.4981, 0.678], ["Y", 0.3493, 0.5122, 0.685], ["O", 0.1475, 0.3278, 0.9615], ["O", 0.4795, 0.3864, 0.8992], ["O", 0.0798, 0.6436, 0.9107], ["Y", 0.1636, 0.3483, 0.7503], ["Y", 0.8678, 0.979, 0.6861], ["O", 0.4681, 0.6768, 0.7186], ["Y", 0.2868, 0.7038, 0.7398], ["Ti", 0.0056, 0.347, 0.685], ["O", 0.2251, 0.5505, 0.776], ["Y", 0.0293, 0.6461, 0.6836], ["O", 0.4657, 0.9691, 0.9594], ["Y", 0.6494, 0.6848, 0.749], ["Y", 0.2113, 0.0427, 0.8113], ["O", 0.9817, 0.9993, 0.9581], ["Y", 0.9805, 0.1985, 0.9299], ["Y", 0.5277, 0.8464, 0.6849], ["O", 0.1715, 0.3331, 0.6592], ["O", 0.6544, 0.8443, 0.9586], ["Y", 0.8008, 0.814, 0.9334], ["O", 0.7127, 0.0233, 0.7091], ["O", 0.8621, 0.189, 0.6594], ["O", 0.8777, 0.3812, 0.7017], ["O", 0.6097, 0.0843, 0.8418], ["O", 0.6835, 0.0758, 0.7754], ["O", 0.3268, 0.6336, 0.9573], ["Y", 0.6785, 0.5409, 0.8724], ["O", 0.0884, 0.0805, 0.8452], ["O", 0.4121, 0.9015, 0.7163], ["Y", 0.681, 0.1904, 0.6861], ["O", 0.507, 0.1769, 0.7124], ["O", 0.7175, 0.4119, 0.8385], ["O", 0.1591, 0.4883, 0.711], ["O", 0.155, 0.8397, 0.9596], ["Y", 0.3174, 0.9887, 0.6873], ["Y", 0.3841, 0.5545, 0.8062], ["O", 0.1237, 0.7665, 0.7233], ["O", 0.5223, 0.4787, 0.959], ["O", 0.91, 0.3021, 0.834], ["O", 0.8036, 0.1613, 0.9592], ["O", 0.0883, 0.6184, 0.849], ["O", 0.5868, 0.1641, 0.9034], ["O", 0.008, 0.1968, 0.7093], ["O", 0.6954, 0.8453, 0.658], ["O", 0.8772, 0.7207, 0.8467], ["O", 0.5967, 0.279, 0.7747], ["Ti", 0.9251, 0.5733, 0.9345], ["O", 0.9774, 0.8625, 0.9027], ["Y", 0.5539, 0.3118, 0.9326], ["Y", 0.5407, 0.3715, 0.8107], ["Y", 0.4278, 0.0177, 0.8686], ["O", 0.2602, 0.9409, 0.9013], ["O", 0.3668, 0.853, 0.7785], ["O", 0.6678, 0.3326, 0.6554], ["Y", 0.45, 0.3026, 0.7406], ["Y", 0.2941, 0.2952, 0.8673], ["Y", 0.2916, 0.7897, 0.9337], ["O", 0.8603, 0.6616, 0.6601], ["O", 0.1495, 0.0329, 0.7043], ["O", 0.4002, 0.7308, 0.834]]}, "structure_after_r2scan": {"lattice_angstrom": [[9.567, 5.524, 0.0], [-9.567, 5.524, 0.0], [0.0, 0.0, 45.462]], "sites_fractional": [["Ga", 0.008, 0.4995, 0.616], ["Ga", 0.1713, 0.8341, 0.6175], ["Ga", 0.0085, 0.0078, 0.6158], ["Ga", 0.1701, 0.3356, 0.6174], ["Ga", 0.338, 0.6709, 0.6182], ["Ga", 0.3379, 0.171, 0.6169], ["Ga", 0.5028, 0.5026, 0.6158], ["Ga", 0.6739, 0.8355, 0.6177], ["Ga", 0.5048, 0.0033, 0.6178], ["Ga", 0.6715, 0.3347, 0.6153], ["Ga", 0.8427, 0.6699, 0.6187], ["Ga", 0.8412, 0.1705, 0.6183], ["N", 0.1723, 0.6694, 0.6027], ["N", 0.3376, 0.0032, 0.6037], ["N", 0.1747, 0.1733, 0.6021], ["N", 0.3356, 0.5029, 0.6032], ["N", 0.5064, 0.837, 0.6037], ["N", 0.5036, 0.3354, 0.6025], ["N", 0.6747, 0.6689, 0.6037], ["N", 0.8386, 0.0037, 0.6032], ["N", 0.6729, 0.1675, 0.6032], ["N", 0.8411, 0.5034, 0.6032], ["N", 0.0051, 0.8372, 0.6038], ["N", 0.0047, 0.3327, 0.6024], ["Ga", 0.1679, 0.6672, 0.5601], ["Ga", 0.3339, 0.0004, 0.5605], ["Ga", 0.168, 0.1681, 0.5597], ["Ga", 0.333, 0.5004, 0.5603], ["Ga", 0.5008, 0.8338, 0.5607], ["Ga", 0.4999, 0.3333, 0.5598], ["Ga", 0.6684, 0.6675, 0.5605], ["Ga", 0.8336, 0.0008, 0.5603], ["Ga", 0.6676, 0.1661, 0.5603], ["Ga", 0.8347, 0.5011, 0.5602], ["Ga", 0.0004, 0.8334, 0.5605], ["Ga", 0.0004, 0.3327, 0.5599], ["N", 0.0, 0.5, 0.546], ["N", 0.1667, 0.8333, 0.546], ["N", 0.0, 0.0, 0.546], ["N", 0.1667, 0.3333, 0.546], ["N", 0.3333, 0.6667, 0.546], ["N", 0.3333, 0.1667, 0.546], ["N", 0.5, 0.5, 0.546], ["N", 0.6667, 0.8333, 0.546], ["N", 0.5, 0.0, 0.546], ["N", 0.6667, 0.3333, 0.546], ["N", 0.8333, 0.6667, 0.546], ["N", 0.8333, 0.1667, 0.546], ["Ga", 0.0, 0.5, 0.5029], ["Ga", 0.1667, 0.8333, 0.5029], ["Ga", 0.0, 0.0, 0.5029], ["Ga", 0.1667, 0.3333, 0.5029], ["Ga", 0.3333, 0.6667, 0.5029], ["Ga", 0.3333, 0.1667, 0.5029], ["Ga", 0.5, 0.5, 0.5029], ["Ga", 0.6667, 0.8333, 0.5029], ["Ga", 0.5, 0.0, 0.5029], ["Ga", 0.6667, 0.3333, 0.5029], ["Ga", 0.8333, 0.6667, 0.5029], ["Ga", 0.8333, 0.1667, 0.5029], ["N", 0.1667, 0.6667, 0.4888], ["N", 0.3333, 1.0, 0.4888], ["N", 0.1667, 0.1667, 0.4888], ["N", 0.3333, 0.5, 0.4888], ["N", 0.5, 0.8333, 0.4888], ["N", 0.5, 0.3333, 0.4888], ["N", 0.6667, 0.6667, 0.4888], ["N", 0.8333, 1.0, 0.4888], ["N", 0.6667, 0.1667, 0.4888], ["N", 0.8333, 0.5, 0.4888], ["N", 0.0, 0.8333, 0.4888], ["N", 1.0, 0.3333, 0.4888], ["Ga", 0.1667, 0.6667, 0.4458], ["Ga", 0.3333, 1.0, 0.4458], ["Ga", 0.1667, 0.1667, 0.4458], ["Ga", 0.3333, 0.5, 0.4458], ["Ga", 0.5, 0.8333, 0.4458], ["Ga", 0.5, 0.3333, 0.4458], ["Ga", 0.6667, 0.6667, 0.4458], ["Ga", 0.8333, 1.0, 0.4458], ["Ga", 0.6667, 0.1667, 0.4458], ["Ga", 0.8333, 0.5, 0.4458], ["Ga", 0.0, 0.8333, 0.4458], ["Ga", 1.0, 0.3333, 0.4458], ["N", 0.0, 0.5, 0.4317], ["N", 0.1667, 0.8333, 0.4317], ["N", 0.0, 0.0, 0.4317], ["N", 0.1667, 0.3333, 0.4317], ["N", 0.3333, 0.6667, 0.4317], ["N", 0.3333, 0.1667, 0.4317], ["N", 0.5, 0.5, 0.4317], ["N", 0.6667, 0.8333, 0.4317], ["N", 0.5, 0.0, 0.4317], ["N", 0.6667, 0.3333, 0.4317], ["N", 0.8333, 0.6667, 0.4317], ["N", 0.8333, 0.1667, 0.4317], ["Ga", 0.0, 0.5, 0.3887], ["Ga", 0.1667, 0.8333, 0.3887], ["Ga", 0.0, 0.0, 0.3887], ["Ga", 0.1667, 0.3333, 0.3887], ["Ga", 0.3333, 0.6667, 0.3887], ["Ga", 0.3333, 0.1667, 0.3887], ["Ga", 0.5, 0.5, 0.3887], ["Ga", 0.6667, 0.8333, 0.3887], ["Ga", 0.5, 0.0, 0.3887], ["Ga", 0.6667, 0.3333, 0.3887], ["Ga", 0.8333, 0.6667, 0.3887], ["Ga", 0.8333, 0.1667, 0.3887], ["N", 0.1667, 0.6667, 0.3746], ["N", 0.3333, 1.0, 0.3746], ["N", 0.1667, 0.1667, 0.3746], ["N", 0.3333, 0.5, 0.3746], ["N", 0.5, 0.8333, 0.3746], ["N", 0.5, 0.3333, 0.3746], ["N", 0.6667, 0.6667, 0.3746], ["N", 0.8333, 1.0, 0.3746], ["N", 0.6667, 0.1667, 0.3746], ["N", 0.8333, 0.5, 0.3746], ["N", 0.0, 0.8333, 0.3746], ["N", 1.0, 0.3333, 0.3746], ["H", 0.3333, 1.0, 0.3521], ["H", 0.1667, 0.1667, 0.3521], ["H", 0.3333, 0.5, 0.3521], ["H", 0.5, 0.8333, 0.3521], ["H", 0.6667, 0.6667, 0.3521], ["H", 0.6667, 0.1667, 0.3521], ["H", 0.8333, 0.5, 0.3521], ["H", 0.0, 0.8333, 0.3521], ["H", 1.0, 0.3333, 0.3521], ["Ga", 0.9965, 0.4948, 0.0002], ["Ga", 0.1617, 0.833, 0.9995], ["Ga", 0.9938, 0.9989, 0.9989], ["Ga", 0.1615, 0.3294, 0.001], ["Ga", 0.3315, 0.6586, 0.9975], ["Ga", 0.3323, 0.1647, 0.9984], ["Ga", 0.5038, 0.4989, 0.9987], ["Ga", 0.6602, 0.8342, 0.9987], ["Ga", 0.4879, 0.9902, 0.9992], ["Ga", 0.6657, 0.3305, 0.0094], ["Ga", 0.8332, 0.6663, 0.9994], ["Ga", 0.8275, 0.1638, 0.9987], ["N", 0.1644, 0.6635, 0.0127], ["N", 0.3285, 0.9988, 0.0144], ["N", 0.1646, 0.1626, 0.0136], ["N", 0.3343, 0.4955, 0.0136], ["N", 0.4928, 0.8273, 0.0141], ["N", 0.4978, 0.3307, 0.0147], ["N", 0.667, 0.6678, 0.0129], ["N", 0.8287, 0.9992, 0.014], ["N", 0.659, 0.1593, 0.0142], ["N", 0.8322, 0.5006, 0.015], ["N", 0.9955, 0.8327, 0.014], ["N", 0.9937, 0.3293, 0.0146], ["Ga", 0.1676, 0.667, 0.0561], ["Ga", 0.3328, 0.0, 0.0567], ["Ga", 0.1661, 0.1655, 0.0565], ["Ga", 0.3337, 0.5002, 0.0564], ["Ga", 0.4989, 0.8319, 0.0565], ["Ga", 0.4968, 0.333, 0.0579], ["Ga", 0.6669, 0.6675, 0.0562], ["Ga", 0.8329, 0.9995, 0.0565], ["Ga", 0.6657, 0.1627, 0.0577], ["Ga", 0.8357, 0.5029, 0.0582], ["Ga", 0.9999, 0.8341, 0.0567], ["Ga", 0.9991, 0.3325, 0.0571], ["N", 0.0, 0.5, 0.0712], ["N", 0.1667, 0.8333, 0.0712], ["N", 0.0, 0.0, 0.0712], ["N", 0.1667, 0.3333, 0.0712], ["N", 0.3333, 0.6667, 0.0712], ["N", 0.3333, 0.1667, 0.0712], ["N", 0.5, 0.5, 0.0712], ["N", 0.6667, 0.8333, 0.0712], ["N", 0.5, 0.0, 0.0712], ["N", 0.6667, 0.3333, 0.0712], ["N", 0.8333, 0.6667, 0.0712], ["N", 0.8333, 0.1667, 0.0712], ["Ga", 0.0, 0.5, 0.1143], ["Ga", 0.1667, 0.8333, 0.1143], ["Ga", 0.0, 0.0, 0.1143], ["Ga", 0.1667, 0.3333, 0.1143], ["Ga", 0.3333, 0.6667, 0.1143], ["Ga", 0.3333, 0.1667, 0.1143], ["Ga", 0.5, 0.5, 0.1143], ["Ga", 0.6667, 0.8333, 0.1143], ["Ga", 0.5, 0.0, 0.1143], ["Ga", 0.6667, 0.3333, 0.1143], ["Ga", 0.8333, 0.6667, 0.1143], ["Ga", 0.8333, 0.1667, 0.1143], ["N", 0.1667, 0.6667, 0.1283], ["N", 0.3333, 1.0, 0.1283], ["N", 0.1667, 0.1667, 0.1283], ["N", 0.3333, 0.5, 0.1283], ["N", 0.5, 0.8333, 0.1283], ["N", 0.5, 0.3333, 0.1283], ["N", 0.6667, 0.6667, 0.1283], ["N", 0.8333, 1.0, 0.1283], ["N", 0.6667, 0.1667, 0.1283], ["N", 0.8333, 0.5, 0.1283], ["N", 0.0, 0.8333, 0.1283], ["N", 1.0, 0.3333, 0.1283], ["Ga", 0.1667, 0.6667, 0.1714], ["Ga", 0.3333, 1.0, 0.1714], ["Ga", 0.1667, 0.1667, 0.1714], ["Ga", 0.3333, 0.5, 0.1714], ["Ga", 0.5, 0.8333, 0.1714], ["Ga", 0.5, 0.3333, 0.1714], ["Ga", 0.6667, 0.6667, 0.1714], ["Ga", 0.8333, 1.0, 0.1714], ["Ga", 0.6667, 0.1667, 0.1714], ["Ga", 0.8333, 0.5, 0.1714], ["Ga", 0.0, 0.8333, 0.1714], ["Ga", 1.0, 0.3333, 0.1714], ["N", 0.0, 0.5, 0.1855], ["N", 0.1667, 0.8333, 0.1855], ["N", 0.0, 0.0, 0.1855], ["N", 0.1667, 0.3333, 0.1855], ["N", 0.3333, 0.6667, 0.1855], ["N", 0.3333, 0.1667, 0.1855], ["N", 0.5, 0.5, 0.1855], ["N", 0.6667, 0.8333, 0.1855], ["N", 0.5, 0.0, 0.1855], ["N", 0.6667, 0.3333, 0.1855], ["N", 0.8333, 0.6667, 0.1855], ["N", 0.8333, 0.1667, 0.1855], ["Ga", 0.0, 0.5, 0.2285], ["Ga", 0.1667, 0.8333, 0.2285], ["Ga", 0.0, 0.0, 0.2285], ["Ga", 0.1667, 0.3333, 0.2285], ["Ga", 0.3333, 0.6667, 0.2285], ["Ga", 0.3333, 0.1667, 0.2285], ["Ga", 0.5, 0.5, 0.2285], ["Ga", 0.6667, 0.8333, 0.2285], ["Ga", 0.5, 0.0, 0.2285], ["Ga", 0.6667, 0.3333, 0.2285], ["Ga", 0.8333, 0.6667, 0.2285], ["Ga", 0.8333, 0.1667, 0.2285], ["N", 0.1667, 0.6667, 0.2426], ["N", 0.3333, 1.0, 0.2426], ["N", 0.1667, 0.1667, 0.2426], ["N", 0.3333, 0.5, 0.2426], ["N", 0.5, 0.8333, 0.2426], ["N", 0.5, 0.3333, 0.2426], ["N", 0.6667, 0.6667, 0.2426], ["N", 0.8333, 1.0, 0.2426], ["N", 0.6667, 0.1667, 0.2426], ["N", 0.8333, 0.5, 0.2426], ["N", 0.0, 0.8333, 0.2426], ["N", 1.0, 0.3333, 0.2426], ["H", 0.3333, 1.0, 0.265], ["H", 0.1667, 0.1667, 0.265], ["H", 0.3333, 0.5, 0.265], ["H", 0.5, 0.8333, 0.265], ["H", 0.6667, 0.6667, 0.265], ["H", 0.6667, 0.1667, 0.265], ["H", 0.8333, 0.5, 0.265], ["H", 0.0, 0.8333, 0.265], ["H", 1.0, 0.3333, 0.265], ["O", 0.3792, 0.3914, 0.7769], ["O", 0.1749, 0.2135, 0.9088], ["Y", 0.329, 0.4424, 0.9356], ["O", 0.5048, 0.011, 0.6589], ["Y", 0.6339, 0.0073, 0.9301], ["O", 0.8146, 0.0044, 0.906], ["Y", 0.845, 0.0744, 0.7501], ["Y", 0.0738, 0.9273, 0.7471], ["Y", 0.0797, 0.782, 0.8739], ["O", 0.1725, 0.8218, 0.6578], ["O", 0.6752, 0.7266, 0.889], ["Ti", 0.1859, 0.1806, 0.68], ["O", 0.0382, 0.4905, 0.6557], ["O", 0.9572, 0.2795, 0.772], ["O", 0.7686, 0.4725, 0.9097], ["Y", 0.4855, 0.0495, 0.7553], ["Y", 0.1888, 0.7124, 0.8084], ["O", 0.9495, 0.5548, 0.7953], ["O", 0.3855, 0.1972, 0.8386], ["Y", 0.5891, 0.9175, 0.8107], ["O", 0.2921, 0.509, 0.8919], ["Y", 0.9965, 0.1809, 0.816], ["O", 0.2964, 0.0752, 0.7634], ["O", 0.9339, 0.3128, 0.8962], ["O", 0.4963, 0.5102, 0.8429], ["O", 0.6066, 0.5039, 0.7226], ["Y", 0.1633, 0.0217, 0.932], ["O", 0.0316, 0.0488, 0.6553], ["O", 0.5022, 0.5027, 0.6562], ["O", 0.2399, 0.8986, 0.8378], ["Y", 0.7524, 0.2678, 0.8689], ["O", 0.5543, 0.7353, 0.7836], ["O", 0.0555, 0.1052, 0.7734], ["O", 0.9491, 0.4722, 0.9608], ["Y", 0.4693, 0.6918, 0.8753], ["O", 0.8, 0.9767, 0.826], ["O", 0.1926, 0.3727, 0.8344], ["O", 0.7201, 0.6012, 0.7876], ["O", 0.3531, 0.1789, 0.958], ["Ti", 0.881, 0.6648, 0.8071], ["O", 0.3597, 0.6795, 0.6582], ["O", 0.0378, 0.8254, 0.7923], ["O", 0.8465, 0.6624, 0.9582], ["O", 0.8464, 0.8756, 0.7325], ["O", 0.4588, 0.8573, 0.8982], ["Y", 0.0942, 0.4519, 0.867], ["Y", 0.8713, 0.9224, 0.866], ["O", 0.3196, 0.1685, 0.6584], ["Y", 0.8081, 0.3262, 0.7941], ["O", 0.2901, 0.3155, 0.7114], ["Y", 0.6625, 0.4945, 0.6787], ["Y", 0.3489, 0.5112, 0.6854], ["O", 0.146, 0.3251, 0.9614], ["O", 0.4761, 0.3869, 0.8991], ["O", 0.076, 0.6447, 0.9108], ["Y", 0.1591, 0.3473, 0.7503], ["Y", 0.8658, 0.9818, 0.6864], ["O", 0.4653, 0.6771, 0.7187], ["Y", 0.285, 0.7039, 0.7398], ["Ti", 0.0039, 0.3484, 0.6852], ["O", 0.2212, 0.5497, 0.776], ["Y", 0.0278, 0.6454, 0.6841], ["O", 0.4636, 0.9665, 0.9596], ["Y", 0.6464, 0.685, 0.749], ["Y", 0.2084, 0.0433, 0.8111], ["O", 0.9797, 0.9987, 0.9582], ["Y", 0.9783, 0.1986, 0.9297], ["Y", 0.5249, 0.8461, 0.6851], ["O", 0.1708, 0.3333, 0.6592], ["O", 0.6533, 0.8445, 0.9586], ["Y", 0.7984, 0.8137, 0.9332], ["O", 0.7089, 0.0236, 0.7096], ["O", 0.8597, 0.1882, 0.6595], ["O", 0.8746, 0.3822, 0.7014], ["O", 0.6059, 0.0826, 0.8421], ["O", 0.6805, 0.0768, 0.7757], ["O", 0.3238, 0.633, 0.9572], ["Y", 0.6753, 0.5414, 0.8725], ["O", 0.0846, 0.08, 0.845], ["O", 0.409, 0.9014, 0.7163], ["Y", 0.679, 0.1896, 0.686], ["O", 0.5051, 0.1783, 0.7122], ["O", 0.7129, 0.4106, 0.8388], ["O", 0.1573, 0.4894, 0.7108], ["O", 0.154, 0.8411, 0.9597], ["Y", 0.3141, 0.9884, 0.6876], ["Y", 0.3801, 0.5542, 0.8062], ["O", 0.1216, 0.7674, 0.7236], ["O", 0.519, 0.4782, 0.959], ["O", 0.9062, 0.3018, 0.834], ["O", 0.802, 0.16, 0.9592], ["O", 0.0856, 0.619, 0.8489], ["O", 0.5836, 0.164, 0.9034], ["O", 0.0046, 0.1981, 0.7098], ["O", 0.6942, 0.8482, 0.6581], ["O", 0.8732, 0.7198, 0.8467], ["O", 0.5925, 0.2784, 0.7749], ["Ti", 0.9223, 0.5732, 0.9347], ["O", 0.9742, 0.863, 0.9025], ["Y", 0.5508, 0.3124, 0.9323], ["Y", 0.5376, 0.3719, 0.8108], ["Y", 0.4238, 0.0176, 0.8688], ["O", 0.2567, 0.94, 0.9013], ["O", 0.3649, 0.8537, 0.7786], ["O", 0.665, 0.3307, 0.6552], ["Y", 0.4468, 0.3023, 0.7409], ["Y", 0.2909, 0.2957, 0.8671], ["Y", 0.2885, 0.789, 0.9336], ["O", 0.8571, 0.6575, 0.6602], ["O", 0.1459, 0.0326, 0.7043], ["O", 0.3962, 0.7303, 0.8339]]}, "definitions": "The barrier for holes is the channel's valence edge less the insulator's, and that for electrons is the insulator's conduction edge less the channel's. By our own rule, the glass's valence edge passes over one filled level for every 20 anions, which in oxides usually puts it 0.2 to 0.7 eV under the highest, and with nitrogen can put it further. Its conduction edge passes over up to as many empty levels that are spread over fewer than ten atoms.", "run_times": ["r²SCAN and HSE06 on the channel's crystal (4 atoms): 11 s on 16 vCPUs (Intel Xeon).", "melt, quench and vibrations of the glass with PET-MAD, 6 runs (102 atoms): 833 to 969 s each on 4 vCPUs (Intel Xeon).", "r²SCAN relaxation of the glass in the DFT code, 6 runs (102 atoms): 126 to 508 s each on 16 vCPUs (AMD EPYC, Intel Xeon).", "levels of the glass in the DFT code, once with HSE06 and twice with dielectric-dependent PBE0, 6 runs (102 atoms): 222 to 388 s each on 16 vCPUs (AMD EPYC, Intel Xeon).", "melt and quench of the insulator on the channel with PET-MAD, 10 runs (279 atoms): 524 to 1,206 s each on 16 vCPUs (AMD EPYC, Intel Xeon).", "r²SCAN relaxation of the stack in the DFT code, 10 runs (369 atoms): 256 to 1,077 s each on 16 vCPUs (AMD EPYC, Intel Xeon)."]}